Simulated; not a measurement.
{"formula": "YbS", "space_group": "Fm-3m", "property": "relaxed structure and formation energy", "method": {"name": "r²SCAN", "program": "dft", "known_error": "On compounds other than oxides and halides in our tests, it missed measured formation enthalpies by 0.06 eV per atom and volumes by 1.6% on average."}, "notes": ["A learned potential took the relaxation's first steps, and DFT finished it. No distortion of lower symmetry was looked for, except any that an order of spins or orbitals brings, so the crystal may be unstable against one.", "The values with spin–orbit coupling rest on a further run, with no atom moved. All the others leave it out.", "The hull is built from a list of measured and predicted phases of these elements, in the same method. Most of those were relaxed by a learned potential and then loosely by DFT, which in a few left the potential's cell as it was.", "The formation energy is relative to fcc Yb and orthorhombic S₈.", "r²SCAN binds trivalent Yb too weakly, by about 0.6 eV for each Yb atom beyond its usual error, and divalent YbCl₂ by 0.4, in our tests against measurement."], "caution": "Some of these results are doubtful; see the notes after them.", "values": {"formation_energy_eV_per_atom": -2.462, "energy_above_hull_meV_per_atom": 0, "cohesive_energy_eV_per_atom": 4.95, "band_gap_eV": 0.0, "states_at_fermi_level_per_eV_per_atom": 0.51, "unenhanced_sommerfeld_coefficient_mJ_per_K2_per_mol_of_atoms": 1.2, "density_g_per_cm3": 7.94, "volume_Å3_per_atom": 21.46, "magnetic_order": "none", "formation_energy_with_spin_orbit_eV_per_atom": -2.453, "band_gap_with_spin_orbit_eV": 0.0, "states_at_fermi_level_with_spin_orbit_per_eV_per_atom": 1.0, "dimensions_of_bonding": 3, "is_polar": false, "nearest_neighbours_Å": {"Yb–S": 2.78}, "neighbours": {"Yb": "6 S at 2.78 Å [YbS₆ octahedron]", "S": "6 Yb at 2.78 Å"}, "shortest_distances_of_other_pairs_Å": {"Yb–Yb": 3.93}, "lowest_mixture_of_other_formulas": [{"formula": "Yb3S4", "space_group": "I-43d", "share_of_atoms": 0.875, "formation_energy_eV_per_atom": -2.224, "structure_is_by_analogy": true}, {"formula": "Yb", "space_group": "Im-3m", "share_of_atoms": 0.125, "formation_energy_eV_per_atom": -0.024, "lies_below_the_elements_reference": true, "structure_is_from": "the Materials Project"}], "energy_above_that_mixture_meV_per_atom": -513}, "measured": ["Measured at an unlisted temperature: a = 5.677 Å (Valence Instab. Relat. Narrow-Band Phenom., Proc. Int. Conf., page 61, 1977; COD 1538573). The relaxed volume is 6.2% smaller.", "The measured band gap is about 1.3 eV, from the filled 4f states to the conduction band, at an unstated temperature, taken here to be of the form with space group Fm-3m (quoted by Matsunami et al., arXiv:0907.4545, 2009).", "The measured valence of the f ion is 2.01, including a tiny signal from the oxidised surface, by hard x-ray photoemission, on a single crystal (Matsunami et al., arXiv:0809.4534, 2008).", "The measured melting point is 2403 K (quoted by Aliyev et al., Chemical Problems, 2021).", "A measured gap includes the effects of vibrations and of spin–orbit coupling, which usually narrow it, and an optical one is lower again by the exciton's binding. Where the gap is indirect, a value that isn't said to be direct or indirect may be the lowest direct gap.", "Measured: band gap 1.0 eV (approximate value).", "Measured: band gap 1.3 eV.", "Measured: cohesive energy 199.4 kcal/mol, or 4.323 eV per atom (mass spectrometry).", "Measured: cohesive energy 199.4 kcal/mol (mass spectrometry).", "Measured: density 7.38 g/cm³.", "Measured: formation enthalpy -97.9 kcal/mol (298 K).", "Measured: formation enthalpy -97.9 kcal/mol, or -2.12 eV/atom (298 K).", "Measured: volume 22.87 Å³/atom (diffraction)."], "structure": {"cell": {"a": 5.558}, "sites": [["Yb", "4a", 0, 0, 0], ["S", "4b", 0.5, 0.5, 0.5]], "relaxed_in": "r²SCAN", "before_relaxation": {"source": "a measured one from the Crystallography Open Database", "space_group": "Fm-3m", "cell": {"a": 5.677}, "sites": [["Yb", "4a", 0, 0, 0], ["S", "4b", 0.5, 0.5, 0.5]]}}, "notes_on_the_results": {"notes": ["The states at the Fermi level are averaged over about 0.1 eV. Its bands overlap so little that this average may be what gives it most of them, so they and the Sommerfeld coefficient are only rough.", "Its volume ends 6% smaller than in the measured structure from which it began, which is beyond the usual error.", "Through its 6 S, Yb shares edges with 12 Yb, and corners with 6 Yb (Yb–S–Yb 180°).", "Learned potentials relaxed some other structures of this formula and put them higher, and DFT didn't calculate them. The nearest is in space group P6_3/mmc, and is estimated to lie about 190 meV per atom higher.", "The relaxed crystal is itself among the listed phases, one from the Materials Project, and the Materials Project or the COD lists a sample in its space group.", "No lower state came from starting with parallel spins.", "It has no gap, as the valence and conduction bands overlap, by at least 0.14 eV. r²SCAN puts ytterbium's filled 4f states too high, which often closes a gap. In that functional the crystal's electrons nearly fill whole bands, so the real one may well be a semiconductor.", "Spin–orbit coupling's change in the states at the Fermi level is so large that it may come from a sharp peak in the density of states, and is then unreliable."]}, "run_times": {"relaxation_and_ground_state": ["r²SCAN single point, 4 runs (2 atoms): from 3 s (11×11×11 k-mesh, light settings) to 7 s (11×11×11 k-mesh, spin-polarised, light settings) on 4 vCPUs, summing to 20 s.", "r²SCAN relaxation, 2 runs (2 atoms): 11 s (17×17×17 k-mesh, 2 steps) and 18 s (12×12×12 k-mesh, 7 steps) on 4 vCPUs (AMD EPYC).", "r²SCAN single point with band energies (2 atoms, 1,024 k-points, bands at 177 k-points): 4 s on 4 vCPUs (AMD EPYC).", "r²SCAN single point with density of states (2 atoms, 15×15×15 k-mesh): 5 s on 4 vCPUs (AMD EPYC).", "r²SCAN+SOC single point with density of states (2 atoms, 15×15×15 k-mesh): 22 s on 4 vCPUs (AMD EPYC).", "Together these used 5.3 vCPU-minutes."]}}